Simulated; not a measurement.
{"formula": "Sr4BiI5", "space_group": "C2/m", "property": "point defect", "of": {"defect": "I vacancy", "site": ["I", "4i", 0.3278, 0, 0.6485]}, "method": {"name": "r²SCAN+rVV10 supercell at one k-point, searched from several starting structures in PBEsol, corrected for its size, and set against HSE06's band edges", "program": "VASP 6.6.1, with our DFT code for the band edges and the permittivity, and pydefect 0.10.1 for the correction", "known_error": "Seven anion vacancies' levels were 0.6 eV from measured ones on average; formation energies were 0.5 eV off for Schottky and Frenkel pairs, nearly all in halides, and a like calculation of neutral oxygen vacancies was 0.8 eV off."}, "notes": ["Charges from +1 to −1 were calculated, in a supercell of 50 atoms whose images lie 12.5 Å apart. There, at one mean-value k-point, away from Γ, VASP relaxed nine defect structures with PBEsol, and then, with r²SCAN+rVV10, the best at each charge that the defect held. A relaxation stops, often at its first step in the second functional, once it is predicted to gain under 4 meV more in the first or 8 meV in the second, and that gain is counted. One that runs out of steps may have up to 50 meV left. The size correction (after Kumagai and Oba) uses a static permittivity of 6.2 to 8.0 by axis. Of three sites it is on the one that is lowest at a charge of +1, by 0.22 and 0.25 eV in PBEsol. Its other charges were started only there, and on another site its levels may differ.", "The remaining notes are on the crystal's structure and ground state.", "Without spin–orbit coupling, the gap in r²SCAN+rVV10 of a compound of Pb, Bi or Po can be far wider than the real one, as it is in PbTe and Bi₂Te₃.", "With spin–orbit coupling a gap in r²SCAN+rVV10 is usually too narrow, so it needn't be nearer the real one than the gap without."], "values": {"host_band_gap_eV": 1.99, "stable_charges": [1, 0], "transition_levels": [{"charges": "+1/0", "above_valence_band_eV": 1.07, "below_conduction_band_eV": 0.91}], "formation_energy_with_fermi_level_at_valence_band_top_eV": {"+1": -0.34, "0": 0.74, "-1": 2.94}, "formation_energy_with_fermi_level_in_mid_gap_eV": 0.66, "growth_for_these_energies": {"favours_the_defect": "most", "chemical_potentials_from_elements_at_0_K_eV": {"I": -2.92}, "in_equilibrium_with": ["the phases into which the crystal would decompose, in its place", "elemental Sr", "solid SrI₂ from the Materials Project"]}, "opposite_growth": {"chemical_potentials_from_elements_at_0_K_eV": {"I": -1.96}, "in_equilibrium_with": ["the phases into which the crystal would decompose, in its place", "solid SrI₂ from the Materials Project", "solid Sr₃BiI₃ from Alexandria", "solid SrBiI from Alexandria"], "adds_to_formation_energy_eV": 0.96}, "unpaired_electrons": {"+1": 0, "0": 1}, "capture_of_a_carrier": {"charge_before": 0, "captures": "hole", "zero_phonon_line_eV": 1.08, "relaxation_energy_eV": 0.64, "mean_phonon_energy_meV": 11, "huang_rhys_factor": 56.1, "classical_barrier_to_nonradiative_capture_eV": 0.07, "emission_peak_if_radiative_eV": 0.44, "emission_width_at_300_K_eV": 0.43}}, "structure": {"cell": {"a": 20.584, "b": 4.78, "c": 9.294, "beta": 106.03}, "sites": [["Sr", "4i", 0.1651, 0, 0.1063], ["Sr", "4i", 0.4955, 0, 0.7559], ["Bi", "2a", 0, 0, 0], ["I", "2c", 0, 0, 0.5], ["I", "4i", 0.3322, 0, 0.1509], ["I", "4i", 0.3278, 0, 0.6485]], "relaxed_in": "r²SCAN+rVV10", "starting_structure": "a calculated one from the Open Quantum Materials Database"}, "ground_state": {"method": "r²SCAN+rVV10", "program": "our DFT code", "energy_above_hull_meV_per_atom": 7, "magnetic_order": "none"}, "repeats": [{"of": "the study of a defect", "report": ["With r²SCAN+rVV10, our DFT code recomputed the charge states that are stable or nearly so, on VASP's structures, with its own PAW files and elemental energies. The conditions of growth, the permittivity and HSE06's shift of the band edges weren't recomputed. Our DFT code's orbitals weren't examined, so VASP's runs decide which states count, and which of them move with a band edge. VASP's values are in brackets. Counting from the valence-band top, it has (+1/0) at 1.10 eV (1.08 eV). The defect's formation energy in mid-gap is 0.64 eV (0.66 eV), and its emission peaks at 0.45 eV (0.44 eV). The band is 0.44 eV wide (0.43 eV) at 300 K, but that keeps the phonons' energy from VASP's forces. The light is that of the transition that was picked from VASP's levels, and its relaxation is 0.65 eV (0.64 eV).", "VASP finds no acceptor level, and the states that our DFT code repeated give none."], "run_times": {"this_calculation": ["Our DFT code, r²SCAN+rVV10 single point, 4 runs (1 k-point): from 51 s (50 atoms) to 65 s (49 atoms, charged cell) on 4 vCPUs (Intel Xeon), summing to 4.0 min.", "Our DFT code, r²SCAN+rVV10 single point (49 atoms, 1 k-point, spin-polarised): 35 s on 16 vCPUs (Intel Xeon).", "pydefect, finite-size charge corrections, 3 runs: 2 to 3 s each on 4 vCPUs (Intel Xeon), summing to 7 s.", "Our DFT code, r²SCAN+rVV10 single point with band energies (10 atoms, 48 k-points, bands at 4 k-points): 32 s on 4 vCPUs (Intel Xeon).", "Our DFT code, r²SCAN+rVV10 single point with band energies (10 atoms, 48 k-points, bands at 26 k-points): 10 s on 16 vCPUs (Intel Xeon).", "Together these used 31 vCPU-minutes."]}}], "notes_on_the_results": {"notes": ["Aligned by the mean electrostatic potential, HSE06's valence-band top lies 0.19 eV below r²SCAN+rVV10's, and its conduction-band bottom 0.18 eV above r²SCAN+rVV10's, whose gap is 1.61 eV with the supercell's settings. These values leave out spin–orbit coupling, which narrows the ground state's gap by 0.28 eV. Unless it is said below, a deep level stays put while those edges move, so its depth changes by that edge's shift.", "No negative state was found to be stable in the gap (though the crossing (0/−1) lies only 0.22 eV inside the conduction band).", "At a charge of +1, its 3 nearest Sr (at first 3.28 to 3.32 Å away) move about 0.3 Å outwards. At a charge of 0, with one unpaired electron and 65% of the atoms' spin on three Sr, its 3 nearest Sr (at first 3.28 to 3.32 Å away) move about 0.1 Å inwards.", "These energies put the crystal 7 meV per atom above its competing phases of other formulas, which is within the functional's error, so it is taken as level with them, which narrows the chemical potentials' range or fixes them.", "At a charge of 0 the defect can capture a hole from the valence-band top, which frees 1.08 eV. The atoms then move, by 9.3 amu^½ Å in mass-weighted distance, and give 0.64 eV to phonons, so the emission peaks at 0.44 eV. Of that relaxation, 0.16 eV is the correction for the cell's size, mostly for the ions' polarisation beyond it. The motion and its forces are only those within the cell. By the forces that set off that motion, the phonons' mean energy is 11 meV, and so the Huang–Rhys factor is 56. That makes the band 0.20 eV wide at half its height in the cold, and 0.43 eV at 300 K. The two states' parabolas cross 0.07 eV up, which is the classical barrier to capture without light. Any error in HSE06's gap passes into these energies. Stiff modes rule the phonons' mean energy, so the Huang–Rhys factor is a lower bound. In our tests in GaN, this method's emission peaks were 0.15 to 0.9 eV too low.", "I₂ is taken as no richer than at 1000 K and 1 bar, and all else is at 0 K. With the Fermi level less than 0.34 eV above the valence-band top its energy is below zero, so it would form until it had pushed the Fermi level back."]}, "run_times": {"this_property": ["Our DFT code, r²SCAN single point, 2 runs (10 atoms): 7 s (24 k-points) and 32 s (96 k-points) on 4 vCPUs.", "Our DFT code, r²SCAN single point with band energies (10 atoms, 24 k-points, bands at 74 k-points): 14 s on 16 vCPUs (Intel Xeon).", "Our DFT code, r²SCAN single point with band energies, 2 runs (10 atoms): 13 s (48 k-points, bands at 4 k-points) and 30 s (24 k-points, bands at 37 k-points) on 4 vCPUs (Intel Xeon).", "Our DFT code, HSE06 single point with band energies (10 atoms, 30 k-points, bands at 2 k-points): 2.5 min on 16 vCPUs (Intel Xeon).", "Our DFT code, r²SCAN DFPT Γ-point phonons, permittivity and Born charges with their ground state (10 atoms, 36 k-points, further k-points of its own for the field's response): 2.2 min on 16 vCPUs (Intel Xeon).", "pydefect, finite-size charge corrections, 10 runs: 2 to 3 s each on 4 vCPUs (AMD EPYC), summing to 25 s.", "Its runs, timed or not, include those on the perfect crystal, and any on an element, but not those behind its hull of competing phases."]}}